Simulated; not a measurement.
{"formula": "Ba4GeSb", "space_group": "Pnma", "property": "magnetic ground state among collinear orders", "method": {"name": "r²SCAN", "program": "dft", "known_error": "On metals with no moment on V to Ni or in an f shell in our tests, it told rightly whether a magnet has a net moment or is an antiferromagnet in 4 of 7, gave moments to 7 of 18 that have no magnetic order, and made weak magnets' moments several times too large. Its competing phases and elements may have used any of our builds. Put on one zero, their energies agreed within 0.13 meV per atom in nine of ten, but about one magnetic run in fifty ended in another state."}, "notes": ["The moments are spins alone, and a site's is that within a sphere whose radius is about 0.4 of its atom's shortest bond.", "A label such as Ba1 counts that element's sites, in the structure's order.", "The values leave out spin–orbit coupling."], "caution": "Some of these results are doubtful; see the notes after them.", "structure": {"cell": {"a": 9.365, "b": 5.262, "c": 20.101}, "sites": [["Ba", "4c", 0.0247, 0.25, 0.2105], ["Ba", "4c", 0.0305, 0.25, 0.9384], ["Ba", "4c", 0.1324, 0.25, 0.6479], ["Ba", "4c", 0.1444, 0.25, 0.4392], ["Ge", "4c", 0.2582, 0.25, 0.0634], ["Sb", "4c", 0.2735, 0.25, 0.806]], "relaxed_in": "r²SCAN", "starting_structure": "a calculated one from the Alexandria database"}, "values": {"magnetic_order": "antiferromagnetic", "kind_of_order_is_decided_in_this_method": true, "net_moment_μB_per_formula_unit": 0.0, "site_moments_μB": {"Ba1": [0.07, -0.07], "Ba4": [0.07, -0.07]}, "list_of_orders": [{"order": "the ground state's order", "energy_meV_per_magnetic_atom": -6.2}, {"order": "parallel spins", "energy_meV_per_magnetic_atom": 0}, {"order": "no moments", "energy_meV_per_magnetic_atom": 50}]}, "ground_state": {"method": "r²SCAN", "program": "dft", "energy_above_hull_meV_per_atom": 40}, "notes_on_the_results": {"notes": ["By their coarse meshes of k-points, the list's energies can be several meV off.", "Spins are opposed in half of the Ba4–Ba4 pairs at 4.49 Å and in none of the Ba1–Ba4 pairs at 4.66 Å. Only some starts reach its moments, and DFT often gives such a metal moments that the real one lacks, so this one's may not be real.", "This is the lowest state found from six collinear starts. The list's distances and energies, per magnetic atom, are from rougher runs with fewer k-points, on the structure relaxed from parallel spins. With the two compared states relaxed and with the full k-points, this state lies 8.4 meV per magnetic atom below parallel spins. The atoms that count as magnetic here are half of the Ba."]}}